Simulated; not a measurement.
{"formula": "C8H7NdO9", "space_group": "P-1", "property": "band gap", "method": {"name": "HSE06, without phonons or spin–orbit coupling", "program": "our DFT code"}, "notes": ["Real 4f levels can lie within the gap, and absorb light below it.", "Coordinates of k are in the reciprocal axes of the conventional cell.", "The remaining notes are on the crystal's structure and ground state.", "Nd is calculated as trivalent, with its 4f electrons held in the core, so their moment and levels are left out. Its PAW file is pslibrary's, regenerated with an added f projector that was set by agreement with VASP."], "values": {"band_gap_eV": 6.06, "gap_type": "indirect, but nearly direct", "valence_top_at": "Γ", "conduction_bottom_at": "zone-boundary point k = (0, 0, 0.5)", "least_direct_gap_eV": 6.07, "least_direct_gap_at": "zone-boundary point k = (0, 0, 0.5)"}, "structure": {"cell": {"a": 7.014, "b": 7.972, "c": 9.227, "alpha": 67.77, "beta": 86.26, "gamma": 83.59}, "sites": [["Nd", "2i", 0.2463, 0.0058, 0.3669], ["H", "2i", 0.0445, 0.6765, 0.2444], ["H", "2i", 0.2355, 0.6988, 0.038], ["H", "2i", 0.253, 0.4578, 0.9045], ["H", "2i", 0.3307, 0.0879, 0.8633], ["H", "2i", 0.3571, 0.4457, 0.5848], ["H", "2i", 0.4205, 0.7712, 0.7249], ["H", "2i", 0.422, 0.358, 0.1704], ["C", "2i", 0.0331, 0.1964, 0.9981], ["C", "2i", 0.0818, 0.2897, 0.8274], ["C", "2i", 0.1126, 0.6455, 0.7027], ["C", "2i", 0.2001, 0.4557, 0.7961], ["C", "2i", 0.2353, 0.1257, 0.6405], ["C", "2i", 0.2558, 0.1968, 0.7667], ["C", "2i", 0.3585, 0.3748, 0.712], ["C", "2i", 0.4383, 0.6578, 0.234], ["O", "2i", 0.0624, 0.3122, 0.2822], ["O", "2i", 0.0754, 0.0967, 0.6047], ["O", "2i", 0.1401, 0.7773, 0.9506], ["O", "2i", 0.1587, 0.102, 0.0896], ["O", "2i", 0.2319, 0.7511, 0.6148], ["O", "2i", 0.3232, 0.7563, 0.2853], ["O", "2i", 0.388, 0.0993, 0.5668], ["O", "2i", 0.3939, 0.5933, 0.1367], ["O", "2i", 0.4678, 0.2288, 0.2166]], "relaxed_in": "r²SCAN+rVV10", "starting_structure": "a measured one from the Crystallography Open Database"}, "ground_state": {"method": "r²SCAN+rVV10", "program": "our DFT code", "energy_above_hull_meV_per_atom": 126, "band_gap_eV": 4.77, "magnetic_order_without_4f_moments": "none"}, "notes_on_the_results": {"on_the_method": {"known_error": "In our tests on 19 crystals other than halides to which it gave over 6 eV, HSE06 missed the measured gap, mostly an edge of absorption, by 0.65 eV on average, and was usually too narrow."}}, "run_times": {"this_property": ["Our DFT code, HSE06 single point with band energies (50 atoms, 12 k-points, bands at 6 k-points): 5.8 min on 16 vCPUs (AMD EPYC)."]}}